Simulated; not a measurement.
{"formula": "RbNp2Cl8", "space_group": "P-1", "property": "relaxed structure and formation energy", "method": {"name": "r²SCAN+rVV10", "program": "dft", "known_error": "On compounds of Pa to Cm in our tests, with or without rVV10, it missed over 50 measured formation enthalpies by 0.07 to 0.08 eV per atom and 147 volumes by 2.2% on average."}, "notes": ["A learned potential took the relaxation's first steps, and DFT finished it. No distortion of lower symmetry was looked for, except any that an order of spins or orbitals brings, so the crystal may be unstable against one.", "The values with spin–orbit coupling rest on a further run, with no atom moved and the spins started along c. All the others leave it out. With Pa to Cm we haven't tested the coupling's effect on the formation energy against measurement, and it can differ much between functionals and between programs.", "The hull is built from a list of measured and predicted phases of these elements, in the same method. Most of those were relaxed by a learned potential and then loosely by DFT, which in a few left the potential's cell as it was.", "In our tests the cohesive energies of Th to Cm missed by up to 1 eV per atom.", "The states at the Fermi level are averaged over about 0.1 eV.", "A label such as Cl1 counts that element's sites, in the structure's order.", "The formation energy is relative to bcc Rb, α-Np and Cl₂ molecules.", "Our list of phases has no other structure of this formula, so none was compared.", "A partly filled 5f shell has several states in r²SCAN, and a calculation can end in one that is up to 0.1 eV per atom above the lowest, with another gap and another ranking of the magnetic orders. An order of the 5f electrons can distort a crystal far more here than it really does: in our tests it strained a cubic one by 3.5%.", "The moments on neptunium are the spins alone, without the orbital moment, which opposes the spin and is usually as large or larger. The real moments on neptunium, and their order, may be quite different, or they may vanish.", "Neptunium has no stable isotope, so this crystal is radioactive.", "r²SCAN+rVV10 can give a metal moments that are too large, or that the real one lacks, and can choose the wrong order."], "caution": "Some of these results are doubtful; see the notes after them.", "structure": {"cell": {"a": 5.418, "b": 7.353, "c": 7.81, "alpha": 112.3, "beta": 94.59, "gamma": 96.59}, "sites": [["Rb", "1a", 0, 0, 0], ["Np", "2i", 0.491, 0.674, 0.3171], ["Cl", "2i", 0.0053, 0.7083, 0.2305], ["Cl", "2i", 0.2194, 0.3857, 0.409], ["Cl", "2i", 0.3721, 0.9373, 0.6519], ["Cl", "2i", 0.4589, 0.6905, 0.9516]], "relaxed_in": "r²SCAN+rVV10", "before_relaxation": {"source": "a calculated one from the Open Quantum Materials Database", "space_group": "C2/m", "cell": {"a": 8.503, "b": 12.773, "c": 5.42, "beta": 99.79}, "sites": [["Rb", "2a", 0, 0, 0], ["Np", "4h", 0, 0.3221, 0.5], ["Cl", "4g", 0, 0.2661, 0], ["Cl", "4i", 0.4027, 0, 0.2244], ["Cl", "8j", 0.1896, 0.1383, 0.5717]]}}, "values": {"formation_energy_eV_per_atom": -2.372, "energy_above_hull_meV_per_atom": 1, "cohesive_energy_eV_per_atom": 4.3, "band_gap_eV": 0.0, "states_at_fermi_level_per_eV_per_atom": 0.51, "unenhanced_sommerfeld_coefficient_mJ_per_K2_per_mol_of_atoms": 1.19, "density_g_per_cm3": 4.94, "volume_Å3_per_atom": 25.76, "magnetic_order": "ferromagnetic", "kind_of_order_is_decided_in_this_method": false, "net_moment_μB_per_formula_unit": 7.0, "formation_energy_with_spin_orbit_eV_per_atom": -2.351, "band_gap_with_spin_orbit_eV": 0.0, "states_at_fermi_level_with_spin_orbit_per_eV_per_atom": 0.58, "dimensions_of_bonding": 3, "is_polar": false, "nearest_neighbours_Å": {"Np–Cl": 2.73, "Rb–Cl": 3.28}, "neighbours": {"Rb": "10 Cl at 3.28 to 3.51 Å [2 more Cl at 4.05 Å]", "Np": "8 Cl at 2.73 to 2.92 Å", "Cl1": "2 Np at 2.73 and 2.92 Å (147° apart) and 1 Rb at 3.28 Å", "Cl2": "2 Np at 2.75 and 2.79 Å (109° apart) and 1 Rb at 3.38 Å", "Cl3": "2 Np at 2.78 Å (109° apart) and 1 Rb at 3.44 Å", "Cl4": "2 Np at 2.77 and 2.90 Å (110° apart) and 2 Rb at 3.40 and 3.51 Å"}, "lowest_mixture_of_other_formulas": [{"formula": "Rb2NpCl6", "space_group": "P6_3mc", "share_of_atoms": 0.409, "formation_energy_eV_per_atom": -2.336, "structure_is_by_analogy": true}, {"formula": "NpCl3", "space_group": "P6_3/m", "share_of_atoms": 0.364, "formation_energy_eV_per_atom": -2.533, "structure_is_from": "the Materials Project"}, {"formula": "NpCl4", "space_group": "I4_1/a", "share_of_atoms": 0.227, "formation_energy_eV_per_atom": -2.186, "structure_is_by_analogy": true}], "energy_above_that_mixture_meV_per_atom": 1}, "notes_on_the_results": {"notes": ["The crystal's relaxation began in space group C2/m with 11 atoms in the primitive cell, and didn't keep that symmetry.", "Through its 8 Cl, Np shares edges with 3 Np, and corners with 2 Np. That count leaves out Rb.", "The NpCl₄ in the mixture lies 5 meV per atom below a measured form, which is in space group I4_1/amd (COD 4031207).", "The magnetic order is undecided, since the lowest states are too close to rank with confidence.", "Any gap is under 0.05 eV. Its Fermi level lies about 0.2 eV above a gap of about 0.3 eV, with 1 electron between them for every 11 atoms, and about 0.2 eV below a gap of about 1.1 eV, with 1 hole between them for every 11 atoms. r²SCAN puts the filled 5f levels of neptunium too high and the empty ones too low, which can close a gap, and then makes its magnetic order unreliable. Such salts are usually insulators, so the real crystal may well have a gap."]}, "run_times": {"relaxation_and_ground_state": ["The learned potential PET-OMat, first guess at the structure, which DFT may not use (11 atoms): 9 s on 4 vCPUs (AMD EPYC).", "r²SCAN+rVV10 single point (11 atoms, 36 k-points, spin-polarised): 2.5 min on 4 vCPUs (Intel Xeon).", "r²SCAN+rVV10 single point, 21 runs (spin-polarised): from 32 s (11 atoms, 96 k-points, light settings) to 10 min (22 atoms, 180 k-points) on 16 vCPUs (Intel Xeon), summing to 85 min.", "r²SCAN+rVV10 relaxation (11 atoms, 144 k-points, spin-polarised, 6 steps): 4.4 min on 16 vCPUs (Intel Xeon).", "r²SCAN+rVV10 relaxation (22 atoms, 84 k-points, spin-polarised, 11 steps): 29 min on 32 vCPUs (Intel Xeon).", "r²SCAN+rVV10 relaxation, with its SCF unconverged (22 atoms, 84 k-points, spin-polarised): 4.3 min on 16 vCPUs (Intel Xeon).", "r²SCAN+rVV10 single point with band energies, 3 runs (11 atoms, 360 k-points, spin-polarised): from 7.0 min (bands at 15 k-points) to 9.9 min (bands at 427 k-points) on 16 vCPUs (Intel Xeon), summing to 26 min.", "r²SCAN+rVV10 single point with density of states (11 atoms, 84 k-points, 672-point k-mesh for the density of states, spin-polarised): 2.9 min on 16 vCPUs (Intel Xeon).", "r²SCAN+rVV10+SOC single point with density of states (11 atoms, 84 k-points, 672-point k-mesh for the density of states): 25 min on 16 vCPUs (Intel Xeon).", "Together these used 55 vCPU-hours."]}}